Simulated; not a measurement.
{"formula": "SrTeO4", "space_group": "C2/c", "property": "orbital make-up of the electronic states", "method": {"name": "r²SCAN, with Löwdin's projections of the states", "program": "our DFT code", "known_error": "In our tests on 61 crystals, our DFT code and VASP agreed within 0.05 eV on a centre and 1 point on a share nine times in ten, but another choice of orbitals often changes a share by 10 to 60% of itself, and typically moves a centre by 0.1 eV, or by 0.3 for an early metal's d and 0.7 for a metal's p."}, "notes": ["Our DFT code projects the states on free atoms' orbitals, made orthogonal by Löwdin's method, and our own script averages over energy, so counts and shares are approximate.", "A shell's centre is the mean energy of the middle 80% of its filled states, over all its element's atoms, and its marks are the means around their 10% and 90% points. Its count includes its share of the bonds, so a formally empty shell has one too.", "What a shell has below the lowest energy that is counted, as in the 2s bands of N, O and F, is left out, so its count can be short.", "Energies are from the valence-band top, and states are counted down to −12 eV, or −17 for Te 5s. A shell may have gaps between its marks, so its centre is a mean and needn't be a level. Weight in a distant band can pull a mark far out, and the centre too.", "The shares of the highest filled and the lowest empty state are means over any states that are degenerate with them. Those within 0.3 eV can differ, since a flatter band nearby can outweigh that state.", "The rest of the states lies in shells that aren't named, such as most elements' outer s, or in no orbital, as between the atoms. At the lowest empty state it is so large that the named shells are a poor description. Most metals' empty p shells aren't projected on, so their neighbours' counts and shares take in part of that weight.", "The empty d shell of Sr is projected on for the shares, and not for the counts.", "The d shell of Sr is wide enough to take in part of the neighbours' states, so its weight in the filled states can be too high.", "These states are calculated without spin–orbit coupling, which would split Te 5p.", "The remaining notes are on the crystal's structure and ground state.", "The gap in r²SCAN is typically 20 to 30% too narrow, by our tests."], "values": {"filled_shells": {"Te 5s": {"electrons_per_atom": 0.7, "centre_eV": -9.4, "lower_mark_eV": -10.8, "upper_mark_eV": -8.1}, "Te 5p": {"electrons_per_atom": 1.3, "centre_eV": -5.2, "lower_mark_eV": -6.8, "upper_mark_eV": -3.2}, "O 2p": {"electrons_per_atom": 5.1, "centre_eV": -2.27, "lower_mark_eV": -5.7, "upper_mark_eV": -0.4}}, "shares_within_0.3_eV_of_the_valence_band_top_percent": {"O 2p": 96, "Sr 4d": 2, "the rest": 2}, "shares_within_0.3_eV_of_the_conduction_band_bottom_percent": {"O 2p": 38, "Te 5s": 24, "Te 5p": 2, "Sr 4d": 1, "the rest": 35}, "shares_of_the_highest_filled_state_percent": {"O 2p": 97, "Te 5p": 1, "the rest": 2}, "shares_of_the_lowest_empty_state_percent": {"O 2p": 34, "Te 5s": 23, "Te 5p": 2, "Sr 4d": 1, "the rest": 40}}, "structure": {"cell": {"a": 7.354, "b": 11.377, "c": 4.992, "beta": 124.59}, "sites": [["Sr", "4e", 0, 0.1489, 0.25], ["Te", "4e", 0, 0.587, 0.25], ["O", "8f", 0.1561, 0.3039, 0.6868], ["O", "8f", 0.1932, 0.4603, 0.2066]], "relaxed_in": "r²SCAN", "starting_structure": "a calculated one from the Alexandria database"}, "ground_state": {"method": "r²SCAN", "program": "our DFT code", "energy_above_hull_meV_per_atom": 80, "magnetic_order": "none"}, "notes_on_the_results": {"notes": ["The remaining notes are on the crystal's structure and ground state.", "The crystal lies 80 meV per atom above another structure of this formula, a measured one (COD 2020520) in space group Pbcn."]}, "run_times": {"this_property": ["Our DFT code, r²SCAN single point with density of states, 2 runs (12 atoms, 6×6×6 k-mesh, 12×12×12 k-mesh for the density of states): 39 to 71 s each on 16 vCPUs (Intel Xeon).", "Of these, the runs added for the analysis of the shells (methods run: r²SCAN) used 10 vCPU-minutes.", "Of these, the runs added for the analysis of the band edges (methods run: r²SCAN) used 19 vCPU-minutes.", "A calculation may also rest on runs that weren't added for it."]}}